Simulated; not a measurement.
{"material": "Fm-3m ZrC(100) on P4/mmm FePt(101)", "family": "joints between two conductors", "design": {"substrate": "FePt", "film": "ZrC", "fit": 1}, "method": "One abrupt interface between two stoichiometric slabs in vacuum, at 0 K, with the film strained to the substrate. Indices are on the axes of each space group's standard setting. Each crystal was relaxed beforehand in r²SCAN+rVV10 in VASP. The learned potential PET-MAD ranked its faces and endings, and with D3 chose the arrangement, and but for magnetic metals and some other magnets set the film's thinning and inner displacements and each slab's far face, which DFT holds as they are. r²SCAN+rVV10 in our DFT code (PAW, 480 eV, dipole correction) relaxed up to 6 Å on each side of the interface, and the same atoms of each slab alone, for up to three pairs of endings. The values are those of the pair with the highest work of separation less the cost of its two cuts, which is the potential's less what the bare slabs gain in DFT.", "check_against_measurements": {"summary": "The works were compared with published values for 30 pairs. The 6 pairs of solid elements, whose values rest on estimated surface energies, were 0.27 J/m² off (root mean square), but the 24 of a metal on a carbide, nitride or boride, mostly measured as liquid drops and then raised by 28% (the median by which the solid metals' calculated surface energies exceed their liquids' measured surface tensions), were 1.3 J/m² too high on average, and their differences hardly beat predicting none (1.15 against 1.26 J/m²). The work functions of 41 faces, nearly all of elements, were 0.31 eV off, and 0.11 eV too low on average. Works between other compounds, and the distance, are unchecked. About a fifth of the library was added after this comparison: most of its magnets, ordered alloys and semimetals, every crystal of over 24 atoms, and those with Pr, Nd or a noble gas.", "properties": {"work of separation": {"bar": "missed, with an error in a change of 1.18 J/m², against a bar of 0.45 and 1.44 for predicting no change", "least_change_taken_as_resolved": "1.45 J/m²"}, "contact potential": {"bar": "missed, with an error in a change of 0.41 eV, against a bar of 0.30 and 0.82 for predicting no change", "least_change_taken_as_resolved": "0.45 eV"}}}, "warnings": ["Nothing tests how far the two crystals would react in time, or whether this interface could be grown. Other faces, endings or oxygen contents can give very different values."], "substrate": {"formula": "FePt", "space_group": "P4/mmm", "lattice_lengths_A": [2.727, 2.727, 3.709], "face": "(101)", "cells_in_the_ending": 1, "outer_planes_before_relaxing": "FePt, FePt at 2.2 Å", "on_the_relaxed_bare_face": "each element's outermost atom lies at a depth of 0.0 Å for Fe and 0.3 Å for Pt", "bare_work_function_eV": 4.79}, "film": {"formula": "ZrC", "space_group": "Fm-3m", "lattice_lengths_A": [4.705, 4.705, 4.705], "face": "(100)", "cells_in_the_ending": 1, "outer_planes_before_relaxing": "ZrC, ZrC at 2.4 Å", "on_the_relaxed_bare_face": "each element's outermost atom lies at a depth of 0.0 Å for C and 0.1 Å for Zr", "note": "The lattice lengths are the unstrained crystal's, and the bare levels the strained film's.", "bare_work_function_eV": 4.06}, "fit": "6 cells of ZrC(100) on 5 of FePt(101), with [001] along [10-1], in 62.8 Å² and 120 atoms; the film is strained by −2.2% and −3.4% in the plane and +1.1% along its normal", "values": {"work_of_separation_J_per_m2": 2.61, "shortest_distance_across_A": 2.03, "contact_potential_eV": -0.73}, "standard_errors": {}, "definitions": {"work_of_separation_J_per_m2": "The energy to part the interface into two relaxed slabs, with the film still strained.", "shortest_distance_across_A": "The shortest distance between an atom of the substrate and one of the film.", "contact_potential_eV": "The film's work function less the substrate's, on the bare faces that join."}, "search": ["the learned potential PET-MAD, with D3's dispersion, relaxed 32 placings, and has a work of separation of 3.13 J/m² for this one", "FePt ends, before relaxing and in one cell of its face, in FePt, FePt at 2.2 Å", "ZrC ends, before relaxing and in one cell of its face, in ZrC, ZrC at 2.4 Å", "FePt's (101) is (111) on the fcc-like axes that are often used for it", "the potential has no spin, and was given Cr in place of Fe", "in the search, ferromagnetic FePt kept its bulk's structure throughout"], "other_endings": [], "bonding": "shortest distance across 2.03 Å (C–Fe, the film's atom first); contacts within 1.17 times their covalent radii and 0.7 Å of both atoms' shortest: C–Fe 4.8 per nm² at 2.03–2.08 Å, C–Pt 4.8 per nm² at 2.12–2.29 Å, Zr–Pt 6.4 per nm² at 2.74–2.75 Å, Zr–Fe 3.2 per nm² at 2.82 Å", "structure": {"cell_A": [[0.0, 4.604, 0.0], [-13.636, 0.0, 0.0], [0.0, 0.0, 35.84]], "symbols": "Fe Pt Fe Pt Fe Pt Fe Pt Fe Pt Fe Pt Fe Pt Fe Pt Fe Pt Fe Pt Fe Pt Fe Pt Fe Pt Fe Pt Fe Pt Fe Pt Fe Pt Fe Pt Fe Pt Fe Pt Fe Pt Fe Pt Fe Pt Fe Pt Fe Pt Fe Pt Fe Pt Fe Pt Fe Pt Fe Pt Zr C Zr C Zr C Zr C Zr C Zr C Zr C Zr C Zr C Zr C Zr C Zr C Zr C Zr C Zr C Zr C Zr C Zr C Zr C Zr C Zr C Zr C Zr C Zr C Zr C Zr C Zr C Zr C Zr C Zr C", "substrate_atoms": 60, "positions_from_the_learned_potential_A": [[-10.91, 1.13, 6.52], [-9.55, 3.43, 6.52], [-10.91, 2.75, 8.71], [-9.55, 0.44, 8.71], [-10.91, 4.36, 10.91], [-9.55, 2.06, 10.91], [-10.91, 1.37, 13.11], [-9.55, 3.67, 13.11], [-10.91, 2.99, 15.31], [-9.55, 0.69, 15.31], [-10.91, 0.0, 17.5], [-9.55, 2.3, 17.5], [-8.18, 1.13, 6.52], [-6.82, 3.43, 6.52], [-8.18, 2.75, 8.71], [-6.82, 0.44, 8.71], [-8.18, 4.36, 10.91], [-6.82, 2.06, 10.91], [-8.18, 1.37, 13.11], [-6.82, 3.67, 13.11], [-8.18, 2.99, 15.31], [-6.82, 0.69, 15.31], [-8.18, 0.0, 17.5], [-6.82, 2.3, 17.5], [-5.45, 1.13, 6.52], [-4.09, 3.43, 6.52], [-5.45, 2.75, 8.71], [-4.09, 0.44, 8.71], [-5.45, 4.36, 10.91], [-4.09, 2.06, 10.91], [-5.45, 1.37, 13.11], [-4.09, 3.67, 13.11], [-5.45, 2.99, 15.31], [-4.09, 0.69, 15.31], [-5.45, 0.0, 17.5], [-4.09, 2.3, 17.5], [-2.73, 1.13, 6.52], [-1.36, 3.43, 6.52], [-2.73, 2.75, 8.71], [-1.36, 0.44, 8.71], [-2.73, 4.36, 10.91], [-1.36, 2.06, 10.91], [-2.73, 1.37, 13.11], [-1.36, 3.67, 13.11], [-2.73, 2.99, 15.31], [-1.36, 0.69, 15.31], [-2.73, 0.0, 17.5], [-1.36, 2.3, 17.5], [0.0, 1.13, 6.52], [-12.27, 3.43, 6.52], [0.0, 2.75, 8.71], [-12.27, 0.44, 8.71], [0.0, 4.36, 10.91], [-12.27, 2.06, 10.91], [0.0, 1.37, 13.11], [-12.27, 3.67, 13.11], [0.0, 2.99, 15.31], [-12.27, 0.69, 15.31], [0.0, 0.0, 17.5], [-12.27, 2.3, 17.5], [-1.92, 1.1, 29.24], [-1.92, 3.4, 29.32], [-1.92, 3.4, 26.91], [-1.92, 1.1, 26.96], [-1.92, 1.1, 24.57], [-1.92, 3.4, 24.57], [-1.93, 3.4, 22.27], [-1.95, 1.09, 22.16], [-1.89, 1.06, 19.88], [-1.93, 3.42, 19.33], [-6.47, 1.1, 29.24], [-6.47, 3.4, 29.32], [-6.47, 3.4, 26.91], [-6.47, 1.1, 26.96], [-6.47, 1.1, 24.57], [-6.47, 3.4, 24.57], [-6.46, 3.41, 22.32], [-6.45, 1.1, 22.16], [-6.51, 1.09, 19.88], [-6.53, 3.62, 19.03], [-4.2, 3.4, 29.24], [-4.19, 1.1, 29.32], [-4.2, 1.1, 26.91], [-4.2, 3.4, 26.96], [-4.2, 3.4, 24.57], [-4.2, 1.1, 24.57], [-4.2, 1.1, 22.31], [-4.2, 3.4, 22.13], [-4.19, 3.43, 19.86], [-4.17, 0.86, 18.97], [-11.02, 1.1, 29.24], [-11.01, 3.4, 29.32], [-11.01, 3.4, 26.91], [-11.02, 1.1, 26.96], [-11.01, 1.1, 24.57], [-11.01, 3.4, 24.57], [-11.01, 3.43, 22.23], [-11.01, 1.12, 22.2], [-11.02, 1.14, 19.94], [-11.0, 3.5, 19.8], [-8.74, 3.4, 29.24], [-8.74, 1.1, 29.32], [-8.74, 1.1, 26.91], [-8.74, 3.4, 26.96], [-8.74, 3.4, 24.57], [-8.74, 1.1, 24.57], [-8.73, 1.11, 22.22], [-8.72, 3.41, 22.2], [-8.79, 3.43, 19.92], [-8.7, 1.1, 19.78], [-13.29, 3.4, 29.24], [-13.29, 1.1, 29.32], [-13.29, 1.1, 26.91], [-13.29, 3.4, 26.96], [-13.29, 3.4, 24.57], [-13.29, 1.1, 24.57], [-13.29, 1.09, 22.21], [-13.31, 3.39, 22.19], [-13.25, 3.38, 19.91], [-13.32, 1.04, 19.79]], "relaxed_positions_A": [[-10.91, 1.13, 6.52], [-9.55, 3.43, 6.52], [-10.91, 2.75, 8.71], [-9.55, 0.44, 8.71], [-10.91, 4.36, 10.91], [-9.55, 2.06, 10.91], [-10.92, 1.41, 13.09], [-9.56, 3.7, 13.12], [-10.91, 3.08, 15.56], [-9.58, 0.8, 15.3], [-10.92, -0.01, 17.85], [-9.41, 2.22, 17.77], [-8.18, 1.13, 6.52], [-6.82, 3.43, 6.52], [-8.18, 2.75, 8.71], [-6.82, 0.44, 8.71], [-8.18, 4.36, 10.91], [-6.82, 2.06, 10.91], [-8.19, 1.38, 13.1], [-6.81, 3.64, 13.08], [-8.24, 3.01, 15.22], [-6.79, 0.65, 15.22], [-8.23, -0.11, 17.17], [-6.8, 2.37, 17.25], [-5.45, 1.13, 6.52], [-4.09, 3.43, 6.52], [-5.45, 2.75, 8.71], [-4.09, 0.44, 8.71], [-5.45, 4.36, 10.91], [-4.09, 2.06, 10.91], [-5.4, 1.34, 13.11], [-4.09, 3.67, 13.15], [-5.33, 2.98, 15.33], [-4.09, 0.65, 15.57], [-5.91, 0.04, 17.87], [-4.1, 2.22, 17.89], [-2.73, 1.13, 6.52], [-1.36, 3.43, 6.52], [-2.73, 2.75, 8.71], [-1.36, 0.44, 8.71], [-2.73, 4.36, 10.91], [-1.36, 2.06, 10.91], [-2.79, 1.34, 13.1], [-1.38, 3.64, 13.08], [-2.85, 2.98, 15.34], [-1.4, 0.66, 15.21], [-2.31, 0.03, 17.87], [-1.39, 2.36, 17.25], [0.0, 1.13, 6.52], [-12.27, 3.43, 6.52], [0.0, 2.75, 8.71], [-12.27, 0.44, 8.71], [0.0, 4.36, 10.91], [-12.27, 2.06, 10.91], [0.01, 1.37, 13.1], [-12.26, 3.7, 13.12], [0.05, 3.01, 15.22], [-12.24, 0.8, 15.3], [0.02, -0.1, 17.17], [-12.41, 2.22, 17.76], [-1.83, 2.31, 29.35], [-1.83, 4.61, 29.44], [-1.83, 4.61, 27.03], [-1.83, 2.31, 27.07], [-1.83, 2.31, 24.68], [-1.83, 4.61, 24.68], [-1.83, 4.61, 22.33], [-1.82, 2.31, 22.29], [-1.84, 2.31, 19.95], [-1.86, 4.61, 19.85], [-6.38, 2.31, 29.35], [-6.38, 4.61, 29.44], [-6.38, 4.61, 27.03], [-6.38, 2.31, 27.07], [-6.38, 2.31, 24.68], [-6.38, 4.61, 24.68], [-6.38, 4.61, 22.33], [-6.38, 2.31, 22.29], [-6.36, 2.31, 19.95], [-6.35, 4.61, 19.85], [-4.11, 4.61, 29.35], [-4.1, 2.3, 29.44], [-4.1, 2.31, 27.03], [-4.11, 4.61, 27.07], [-4.1, 4.61, 24.68], [-4.1, 2.31, 24.68], [-4.1, 2.31, 22.31], [-4.1, 4.61, 22.31], [-4.1, 4.61, 20.05], [-4.1, 2.32, 20.01], [-10.92, 2.31, 29.35], [-10.92, 4.61, 29.44], [-10.92, 4.61, 27.03], [-10.92, 2.31, 27.07], [-10.92, 2.31, 24.68], [-10.92, 4.61, 24.68], [-10.92, 4.61, 22.34], [-10.92, 2.3, 22.33], [-10.92, 2.3, 20.07], [-10.92, 4.59, 19.93], [-8.65, 4.61, 29.35], [-8.65, 2.3, 29.44], [-8.65, 2.31, 27.03], [-8.65, 4.61, 27.07], [-8.65, 4.61, 24.68], [-8.65, 2.31, 24.68], [-8.64, 2.3, 22.31], [-8.64, 4.61, 22.27], [-8.66, 4.6, 19.96], [-8.67, 2.3, 19.92], [-13.2, 4.61, 29.35], [-13.19, 2.3, 29.44], [-13.2, 2.31, 27.03], [-13.2, 4.61, 27.07], [-13.19, 4.61, 24.68], [-13.19, 2.31, 24.68], [-13.2, 2.3, 22.31], [-13.2, 4.61, 22.27], [-13.18, 4.6, 19.96], [-13.17, 2.3, 19.92]], "largest_force_eV_per_A": 0.023}, "run_times": ["structure search with the learned potential PET-MAD and D3 (120 atoms): 159 s on 16 vCPUs (AMD EPYC).", "r²SCAN+rVV10 relaxation of a slab in our DFT code, 6 runs (60 to 120 atoms): 37 to 3,696 s each on 16 vCPUs (AMD EPYC, Intel Xeon).", "r²SCAN+rVV10 single point of a slab in our DFT code (120 atoms): 444 s on 60 vCPUs (Intel Xeon).", "r²SCAN+rVV10 single point of a slab in our DFT code, 2 runs (60 atoms): 77 to 255 s each on 16 vCPUs (AMD EPYC, Intel Xeon)."]}